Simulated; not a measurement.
{"formula": "Tb2ErIn3Te6", "space_group": "C2/m", "property": "band gap", "method": {"name": "HSE06, without phonons or spin–orbit coupling", "program": "our DFT code", "known_error": "In our tests on six semiconductors with 4f electrons in the core, HSE06's gap was narrower than the measured one, mostly an edge of absorption, by 0.35 eV on average and by up to 0.6."}, "notes": ["Spin–orbit coupling, which is left out, may narrow or close this gap.", "In our tests on 257 tellurides, it took 0.2 eV off the gap in the median, and up to 0.6.", "HSE06's band edges were sought on its k-mesh, at points where the ground state's bands lie at or near their edges, and where its own levels pointed to a narrower gap. So a place that symmetry doesn't fix is usually taken from those bands, and is only rough.", "Real 4f levels can lie within the gap, and absorb light below it.", "Coordinates of k are in the reciprocal axes of the conventional cell.", "The remaining notes are on the crystal's structure and ground state.", "Tb and Er are calculated as trivalent, with their 4f electrons held in the core, so those moments and levels are left out. Their PAW files are pslibrary's, regenerated with an added f projector that was set by agreement with VASP.", "The ground state's values with spin–orbit coupling are our DFT code's without it, plus the changes that VASP finds in r²SCAN, since our DFT code can't add it with our PAW files that hold 4f electrons in the core."], "caution": "The crystal's structure or ground state is in some doubt; see the notes after the results.", "values": {"band_gap_eV": 0.17, "gap_type": "indirect", "valence_top_at": "zone-boundary point k = (0, 0, 0.5)", "conduction_bottom_at": "zone-boundary point k = (0.5, 0.5, −0.5)", "least_direct_gap_eV": 0.9, "least_direct_gap_at": "near k = (0, 0.1, 0.5)", "band_gap_with_spin_orbit_eV": null}, "structure": {"cell": {"a": 7.556, "b": 13.086, "c": 8.411, "beta": 107.41}, "sites": [["Tb", "4g", 0, 0.3334, 0], ["Er", "2a", 0, 0, 0], ["In", "2d", 0, 0.5, 0.5], ["In", "4h", 0, 0.1676, 0.5], ["Te", "4i", 0.2564, 0, 0.7783], ["Te", "8j", 0.2385, 0.1651, 0.2205]], "relaxed_in": "r²SCAN+rVV10", "starting_structure": "a calculated one from the Alexandria database"}, "ground_state": {"method": "r²SCAN+rVV10", "program": "our DFT code", "energy_above_hull_meV_per_atom": 20, "band_gap_eV": 0.0, "band_gap_with_spin_orbit_eV": 0.0, "magnetic_order_without_4f_moments": "none"}, "notes_on_the_results": {"notes": ["The gap with spin–orbit coupling isn't calculated, since our PAW files with 4f electrons in the core are only scalar-relativistic. The change that VASP finds in the ground state's gap can't stand in for it, since that gap is closed or may be inverted.", "The remaining notes are on the crystal's structure and ground state.", "The ground state's bands, in r²SCAN+rVV10, touch or overlap only slightly, and that functional can close a real gap."]}, "run_times": {"this_property": ["Our DFT code, HSE06 single point with band energies, 3 runs (12 atoms, 36 k-points): from 3.2 min (bands at 5 k-points) to 8.9 min (bands at 14 k-points) on 16 vCPUs, summing to 21 min."]}}